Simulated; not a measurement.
{"formula": "PbBiO2At", "space_group": "I4mm", "property": "electric field gradients and quadrupole couplings", "method": {"name": "r²SCAN", "program": "dft", "known_error": "In our tests on 74 crystals, 83 quadrupole couplings of various elements lay typically 10% from the measured ones, and within 25% four times in five, though small ones can be far off."}, "notes": ["The gradients are for atoms at rest. Vzz is the tensor's principal value of largest size. A coupling is the size of eQVzz/h, for the isotope's tabulated quadrupole moment Q (Stone, IAEA, INDC(NDS)-0833, 2021, and for Bi arXiv:2503.19488). The gradients are calculated with harder PAW data than usual, which can change the gradients at elements other than Bi by about a tenth.", "Spin–orbit coupling is left out, which can move the gradients at and beside Pb, Bi and At. In our tests it moved some heavy elements' by next to nothing, and Bi's in Bi₂Se₃ by over half.", "The remaining notes are on the crystal's structure and ground state.", "Nearly all the compounds of At from which the hull is built are copies of like elements' compounds, so a missing competing phase is likelier than usual.", "Spin–orbit coupling, left out unless a result names it, is strong in At. In our r²SCAN tests it raised four astatides' formation energies by 0.2 eV per At atom, lowered KAtF₄'s by as much, and narrowed the astatides' gaps by up to 0.9 eV.", "The ground state's two gaps alone don't show whether spin–orbit coupling has inverted the bands.", "The gap in r²SCAN is typically 20 to 30% too narrow, by our tests.", "With spin–orbit coupling a gap in r²SCAN is usually too narrow, unless the bands are inverted, so it needn't be nearer the real one than the gap without."], "values": {"sites": {"Pb": {"Vzz_1e21_V_per_m2": -16.6, "asymmetry": 0.0}, "Bi": {"Vzz_1e21_V_per_m2": -15.6, "asymmetry": 0.0, "Vzz_axis": "along c", "isotope": "209Bi", "quadrupole_coupling_size_MHz": 160, "highest_NQR_line_MHz": 26.6}, "O": {"Vzz_1e21_V_per_m2": 4.62, "asymmetry": 0.41, "isotope": "17O", "quadrupole_coupling_size_MHz": 2.86, "highest_NQR_line_MHz": 0.831}, "At": {"Vzz_1e21_V_per_m2": 25.4, "asymmetry": 0.0}}}, "structure": {"cell": {"a": 4.056, "c": 14.26}, "sites": [["Pb", "2a", 0, 0, 0], ["Bi", "2a", 0, 0, 0.3339], ["O", "4b", 0, 0.5, 0.4083], ["At", "2a", 0, 0, 0.6745]], "relaxed_in": "r²SCAN", "starting_structure": "a guess, made by putting other elements into another crystal's structure, with its cell estimated from like compounds, by learned potentials and a fit to DFT's volumes"}, "ground_state": {"method": "r²SCAN", "program": "dft", "energy_above_hull_meV_per_atom": 0, "magnetic_order": "none"}, "notes_on_the_results": {"notes": ["By Löwdin's projections, Bi's p orbital along the axis of Vzz holds 0.67 electrons, and the two across it 0.57 each on average. These counts move charge from anions to cations, so they compare only between sites with like neighbours, and to about 0.03 electron. In our tests an imbalance of under 0.2 electron followed the gradient poorly."]}, "run_times": {"this_property": ["r²SCAN single point with electric field gradients (5 atoms, 400 k-points, 800 eV cutoff): 20 s on 4 vCPUs (Intel Xeon).", "r²SCAN single point (5 atoms, 400 k-points): 11 s on 4 vCPUs (Intel Xeon).", "Together these used 2.1 vCPU-minutes."]}}